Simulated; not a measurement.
{"formula": "Ca2MgSn3Te6", "space_group": "C2/m", "property": "effective masses", "method": {"name": "r²SCAN+rVV10 without spin–orbit coupling or phonons, as the bare bands' conductivity masses, averaged over each edge's carriers at 300 K", "program": "The DFT code and BoltzTraP2 26.3.1", "known_error": "In our tests against HSE06 with spin–orbit coupling, r²SCAN's mean masses were 8% off for the electrons of 12 semiconductors and 13% off for the holes of nine, which were mostly too light."}, "notes": ["A carrier's mass is the harmonic mean over directions.", "The distance to the next band is the least at one k-point, among the states within 0.1 eV of the edge.", "Spin–orbit coupling on its heavy atoms can change the masses markedly.", "Coordinates of k are in the reciprocal axes of the conventional cell.", "The remaining notes are on the crystal's structure and ground state.", "Without spin–orbit coupling, a narrow gap in r²SCAN+rVV10 of a compound of Sb, Te, Hg or Tl can be too wide as well as too narrow."], "structure": {"cell": {"a": 19.424, "b": 4.456, "c": 8.95, "beta": 103.52}, "sites": [["Ca", "4i", 0.3347, 0, 0.6676], ["Mg", "2a", 0, 0, 0], ["Sn", "2c", 0, 0, 0.5], ["Sn", "4i", 0.3343, 0, 0.164], ["Te", "4i", 0.1578, 0, 0.0803], ["Te", "4i", 0.1671, 0, 0.5829], ["Te", "4i", 0.4977, 0, 0.2364]], "relaxed_in": "r²SCAN+rVV10", "starting_structure": "a calculated one from the Alexandria database"}, "values": {"electron_mass_mₑ": 0.48, "electron_masses_by_direction_mₑ": {"along c": 0.27, "along b": 0.46, "normal to the bc plane": 2.1}, "electron_density_of_states_mass_mₑ": 1.2, "effective_density_of_conduction_states_at_300_K_per_cm3": 3.3e+19, "conduction_bottom_at": "near k = (0.05, 0.45, −0.49)", "distance_to_the_next_conduction_band_eV": 0.8, "hole_mass_mₑ": 0.29, "hole_masses_by_direction_mₑ": {"along b": 0.26, "at 4° from c": 0.29, "at 4° from the normal to the bc plane": 0.34}, "hole_density_of_states_mass_mₑ": 0.27, "effective_density_of_valence_states_at_300_K_per_cm3": 3.6e+18, "valence_top_at": "zone-boundary point k = (1, 0, −0.5)", "distance_to_the_next_valence_band_eV": 0.88}, "ground_state": {"method": "r²SCAN+rVV10", "program": "dft", "energy_above_hull_meV_per_atom": 62, "magnetic_order": "none"}, "run_times": {"this_property": ["r²SCAN+rVV10 single point with band energies, 7 runs (12 atoms, 80 k-points): from 9 s (bands at 1 k-point) to 46 s (bands at 320 k-points) on 16 vCPUs, summing to 3.5 min.", "BoltzTraP2, band interpolation and Boltzmann transport (12 atoms, 2 bands, 800 irreducible k-points): 29 s on 4 vCPUs (AMD EPYC).", "Together these used 58 vCPU-minutes."]}}